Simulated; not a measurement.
{"formula": "Sr3AlAs3", "space_group": "Cmce", "property": "point defect", "of": {"defect": "Se on As's site", "site": ["As", "16g", 0.1586, 0.2042, 0.6201]}, "method": {"name": "r²SCAN+rVV10 supercell at one k-point, searched from several starting structures in PBEsol, corrected for its size, and set against HSE06's band edges", "program": "VASP 6.6.1, with our DFT code for the band edges and the permittivity, and pydefect 0.10.1 for the correction"}, "notes": ["Only the nearest neighbours are listed, so longer bonds may be left out.", "The remaining notes are on the crystal's structure and ground state.", "The gap in r²SCAN+rVV10 is typically 20 to 30% too narrow, by our tests."], "caution": "Some of these results are doubtful; see the notes after them.", "values": {"host_band_gap_eV": 1.58, "stable_charges": [1, 0], "transition_levels": [{"charges": "+1/0", "above_valence_band_eV": 1.55, "below_conduction_band_eV": 0.03, "kind": "shallow donor"}], "formation_energy_with_fermi_level_at_valence_band_top_eV": {"+1": -0.34, "0": 1.21}, "formation_energy_with_fermi_level_in_mid_gap_eV": 0.45, "growth_for_these_energies": {"favours_the_defect": "most", "chemical_potentials_from_elements_at_0_K_eV": {"Se": -3.38, "As": -1.59}, "in_equilibrium_with": ["elemental Al", "solid SrSe from the Materials Project"]}}, "structure": {"cell": {"a": 19.129, "b": 6.564, "c": 12.688}, "sites": [["Sr", "8f", 0, 0.174, 0.1512], ["Sr", "16g", 0.1769, 0.1877, 0.8687], ["Al", "8d", 0.4153, 0, 0], ["As", "8f", 0, 0.2096, 0.3976], ["As", "16g", 0.1586, 0.2042, 0.6201]], "relaxed_in": "r²SCAN+rVV10", "starting_structure": "a measured one from the Crystallography Open Database"}, "ground_state": {"method": "r²SCAN+rVV10", "program": "our DFT code", "energy_above_hull_meV_per_atom": 0, "magnetic_order": "none"}, "notes_on_the_results": {"notes": ["Charges from +1 to −1 were calculated, in a supercell of 56 atoms whose images lie 10.1 Å apart. There, at one mean-value k-point, away from Γ, VASP relaxed ten defect structures with PBEsol, and then, with r²SCAN+rVV10, the best at each charge that the defect held. A relaxation stops, often at its first step in the second functional, once it is predicted to gain under 4 meV more in the first or 8 meV in the second, and that gain is counted. One that runs out of steps may have up to 50 meV left. The size correction (after Kumagai and Oba) uses a static permittivity of 14.7 to 16.5 by axis. Of two sites it is on the one that is lowest at a charge of +1, by 0.40 eV in PBEsol. Its other charges were started only there, and on another site its levels may differ.", "Aligned by the mean electrostatic potential, HSE06's valence-band top lies 0.23 eV below r²SCAN+rVV10's, and its conduction-band bottom 0.10 eV above r²SCAN+rVV10's, whose gap is 1.26 eV with the supercell's settings. Unless it is said below, a deep level stays put while those edges move, so its depth changes by that edge's shift.", "The level (+1/0) is shallow: no deeper state of its electron was found by a search that began in PBEsol, and a hydrogen-like model with a calculated band mass of 0.55 free-electron masses binds it by roughly 0.031 eV.", "At a charge of +1, it has 1 Al at 2.55 Å and 6 Sr at 3.20 to 3.49 Å, where As had 1 Al at 2.47 Å and 6 Sr at 3.15 to 3.41 Å.", "At a charge of −1 the extra electrons spread widely from each of the search's usual starting structures that settled in PBEsol, whose conduction band lies too low. So three distorted starting structures were relaxed again at a k-point where that band lies 0.28 eV higher. None gave a settled structure with those electrons localised in the gap. A DX centre isn't ruled out.", "With the Fermi level less than 0.34 eV above the valence-band top its energy is below zero, so it would form until it had pushed the Fermi level back.", "The remaining notes are on the crystal's structure and ground state.", "Learned potentials relaxed some other structures of this formula and put them higher, and DFT didn't calculate them, so one may still be lower."], "on_the_method": {"known_error": "Twenty donors' levels were 0.15 eV from measured ones on average, but the seven deeper than 0.1 eV were 0.4 off and the worst 1.4; formation energies were 0.5 eV off for Schottky and Frenkel pairs, nearly all in halides, and a like calculation of neutral oxygen vacancies was 0.8 eV off."}}, "run_times": {"this_property": ["Our DFT code, r²SCAN single point (28 atoms, 12 k-points): 18 s on 4 vCPUs (AMD EPYC).", "Our DFT code, r²SCAN single point (28 atoms, 48 k-points): 16 s on 16 vCPUs (AMD EPYC).", "Our DFT code, r²SCAN single point with band energies (28 atoms, 12 k-points, bands at 31 k-points): 17 s on 16 vCPUs (AMD EPYC).", "Our DFT code, r²SCAN single point with band energies (28 atoms, 12 k-points, bands at 4 k-points): 22 s on 4 vCPUs (AMD EPYC).", "Our DFT code, HSE06 single point (28 atoms, 12 k-points): 2.5 min on 32 vCPUs (AMD EPYC).", "Our DFT code, r²SCAN single point with band energies (28 atoms, 45 k-points, bands at 4 k-points): 46 s on 4 vCPUs (Intel Xeon 6975P-C).", "Our DFT code, r²SCAN DFPT Γ-point phonons, permittivity and Born charges with their ground state (28 atoms, 45 k-points, further k-points of its own for the field's response): 18 min on 16 vCPUs (AMD EPYC).", "pydefect, finite-size charge corrections, 9 runs: 2 to 3 s each on 4 vCPUs (AMD EPYC), summing to 20 s.", "Its runs, timed or not, include those on the perfect crystal, and any on an element, but not those behind its hull of competing phases."]}}